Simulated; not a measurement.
{"title": "First ligand exchange, on amorphous InGaZnO₄ with 6.9 OH per nm²: Ta(NtBu)(NEt₂)₃ binds at O–H and loses NEt₂ as HNEt₂", "sort": "first ligand exchange", "process": "Steps of this sort occur in a precursor's half-cycle of atomic layer deposition. These molecules and this surface are one of many combinations that were calculated for comparison, and need not be a working process.", "equation": "O–H* + Ta(NtBu)(NEt₂)₃ → O–Ta(NtBu)(NEt₂)₂* + HNEt₂", "notation": "A star marks what is bound to the surface. NtBu is tert-butylimido and NEt₂ is diethylamido.", "surface": "amorphous InGaZnO₄ with 6.9 OH per nm²", "molecules": ["Ta(NtBu)(NEt₂)₃, (tert-butylimido)tris(diethylamido)tantalum (TBTDET)", "HNEt₂, diethylamine"], "series": [{"series": "on several surfaces: Ta(NtBu)(NEt₂)₃ binds at X–H and loses NEt₂ as HNEt₂", "what_changes": "the surface", "here": "amorphous InGaZnO₄ with 6.9 OH per nm²"}, {"series": "on amorphous InGaZnO₄ with 6.9 OH per nm²: Ta(NtBu)(NEt₂)₃ loses one NEt₂ after another, the first as it arrives from the gas", "what_changes": "the number of ligands already lost", "here": 0}], "method": {"slab": "The slab was cut from a glass that the learned potential PET-MAD-S 1.6 quenched from the melt, and that r²SCAN+rVV10 relaxed to zero stress. Its lower part is held, and carries three split water molecules. That potential placed the water, and annealed the slab, and r²SCAN+rVV10 then chose among several forms. This is one patch of 1.2 nm² of one glass, whose sites differ from each other and from other patches'. For this record DFT relaxed all but the 49 held atoms of the slab's 105 (Ga₁₂In₁₂Zn₁₂H₁₄O₅₅), in a periodic cell of 10.83 by 10.76 Å at 88° (1.16 nm²) that is 32.5 Å high.", "dft": "Plane-wave PAW DFT in our DFT code, with a cutoff of 540 eV (around which the plane waves fade out), the Γ point alone, Gaussian smearing of 0.01 eV and a dipole correction. Each gas is one molecule in a box, at the same cutoff. Structures were converged on r²SCAN+rVV10's own forces, to 0.03 eV/Å unless a doubt says otherwise, by our optimiser, in which a learned potential only chooses the next point. Each energy is then a single point with a search for lower electronic states, magnetic ones included. The values in HSE06-D3(BJ), rev-vdW-DF2 and RPBE are such single points on r²SCAN+rVV10's structures, and not those methods' own minima or saddles. RPBE has no dispersion term, so can put a state that dispersion binds, as it does a large adsorbed molecule, far too high.", "search": "Paths were searched with the potential PET-MAD (PET-MAD-S 1.6, learned from r²SCAN without spin), with D3(BJ) added. From 32 choices of reacting atoms it relaxed 209 poses with the bonds half made, tried to climb from 32 of them to saddles, and drove the bonds from 20 other starts, and found 34 paths, repeats included. The choices were of these sorts: at an OH bonded to one Ga, with that group's own hydrogen; at an OH bonded to two Zn, with that group's own hydrogen; at an OH bonded to one Ga and one In, with that group's own hydrogen; at an OH bonded to one Ga, with the proton of a neighbour, an OH bonded to one Ga; at an OH bonded to two Zn, with the proton of a neighbour, an OH bonded to one In and one Zn; at an OH bonded to one Ga, with the proton of a neighbour, an OH bonded to two Zn; at an OH bonded to one Ga and one In, with the proton of a neighbour, an OH bonded to one Ga and one In; at an OH bonded to one Ga and one In, with that group's own hydrogen, from a start that also touches an OH bonded to two Zn; and 3 more. A second learned potential made 192 further searches for saddles and relaxed 200 poses of the adsorbed gas. 8 of the lowest paths were then tried in DFT. The record gives one that runs downhill from the gas if there is one, and otherwise the lowest, preferring those without side reactions. Each saddle has a negative curvature in DFT, and was followed down on both sides. A lower path, or another reaction altogether, may exist. Any barrier between the gas and the path's start wasn't searched for in DFT.", "zero_point_terms": "They are harmonic, from the vibrations of 18 atoms at and around the reacting bonds, with all the others held. Each is for r²SCAN+rVV10's own states, and needn't suit a method whose value is between others. None is given for a value whose free molecule isn't wholly among those atoms.", "warnings": "The optimiser's points go through the program's interface for dynamics, which can warn of a trajectory's energy whenever the search jumps to an unrelated structure. A real change of electronic state at a given structure shows against its single point, and is then listed as a doubt."}, "known_errors": ["This sort of step missed our check against measurements. Against 4 measured apparent activation energies, of silanes with silica's OH and of water with Al–CH₃, with zero-point terms added, r²SCAN+rVV10 was off by 0.27 eV on average (31% of their mean size), and too low in 2. On the same structures the error was 0.26 eV (30%) in HSE06-D3(BJ), 0.28 eV (33%) in rev-vdW-DF2, 0.48 eV (56%) in RPBE. Of 5 differences over 0.3 eV between those cases, r²SCAN+rVV10 had the right sign in 3, and was off by 0.45 eV (55%) on average. One reference was measured in supercritical CO₂, and one is our slope through two measured rates. No barrier of a metal precursor, or on a nitride, was checked. As a rough test of energies, one molecule's ligand exchanges in r²SCAN+rVV10 released this share of a whole cycle's measured heat, which includes the film's condensation: 72% for Al₂O₃.", "In 97 random steps of this kind, searched with one potential, a second search with twice the tries found a path more than 0.1 eV lower, or one with no barrier, in 16, where barriers averaged 0.9 eV. Three slower ones hadn't ended, and neither search can find a mechanism that wasn't among its routes.", "On our structures, mostly of non-metals, VASP's single points repeated 133 of r²SCAN+rVV10's barriers to 0.008 eV on average (1% of their mean size), and 159 reaction energies to 0.012 eV (1%). A finer k-mesh moved such values by under 0.01 eV on average (under 1%), and by 0.17 eV at most.", "Energies are electronic ones, extrapolated to no smearing, with no zero-point, thermal or entropy terms and no spin–orbit coupling. They hold for this slab and coverage, and the slab's size wasn't varied for this case."], "doubts": ["Some of these results are doubtful; see the notes after them."], "reacting_bonds": {"site_and_mechanism": "at an OH bonded to one Ga, with the proton of a neighbour, an OH bonded to two Zn", "bonds_to_form": ["H99–N123", "Ta106–O97"], "bonds_to_break": ["O61–H99"], "pairs_that_the_search_drew_together": ["H98–O61"], "bonds_free_to_break_or_stay": ["Ta106–N123", "O97–H98"]}, "outcome": "One saddle was found on the path.", "values": [{"quantity": "barrier", "definition": "The energy of the saddle less that of the adsorbed complex. The path itself starts 0.15 eV above the latter, and no barrier between those two was calculated.", "eV": {"r²SCAN+rVV10": 0.17, "HSE06-D3(BJ)": 0.31, "rev-vdW-DF2": 0.22, "RPBE": 0.84}, "agreement": "The slab's 3 methods with dispersion span 0.14 eV, or 82% of r²SCAN+rVV10's value.", "zero_point_term_to_add_eV": {"r²SCAN+rVV10": -0.05}}, {"quantity": "saddle's energy from the gas", "definition": "The energy of the saddle less that of the reactants apart. It's negative where the saddle lies below the gas's level.", "eV": {"r²SCAN+rVV10": -1.43, "HSE06-D3(BJ)": -1.38, "rev-vdW-DF2": -1.1, "RPBE": 1.97}, "agreement": "The slab's 3 methods with dispersion agree on the sign, and span 0.33 eV, or 23% of r²SCAN+rVV10's value. RPBE, without dispersion, has the opposite sign to r²SCAN+rVV10."}, {"quantity": "reverse barrier", "definition": "The energy of the saddle less that of the path's end.", "eV": {"r²SCAN+rVV10": 0.18, "HSE06-D3(BJ)": 0.2, "rev-vdW-DF2": 0.27, "RPBE": 0.42}, "agreement": "The slab's 3 methods with dispersion span 0.09 eV, or 50% of r²SCAN+rVV10's value.", "zero_point_term_to_add_eV": {"r²SCAN+rVV10": -0.11}}, {"quantity": "largest rise", "definition": "Each method's own largest rise from one state to a later one, between the reactants and the products, among the states that it calculated. In r²SCAN+rVV10 it's from the adsorbed complex to the saddle.", "eV": {"r²SCAN+rVV10": 0.17, "HSE06-D3(BJ)": 0.31, "rev-vdW-DF2": 0.22, "RPBE": 1.97}, "agreement": "The slab's 3 methods with dispersion span 0.14 eV, or 82% of r²SCAN+rVV10's value.", "zero_point_term_to_add_eV": {"r²SCAN+rVV10": -0.05}}, {"quantity": "adsorption energy", "definition": "The energy of the adsorbed complex less that of the reactants apart. It's negative where the gas binds, before it reacts. Only places near the reacting sites were searched.", "eV": {"r²SCAN+rVV10": -1.6, "HSE06-D3(BJ)": -1.68, "rev-vdW-DF2": -1.33, "RPBE": 1.13}, "agreement": "The slab's 3 methods with dispersion agree on the sign, and span 0.35 eV, or 22% of r²SCAN+rVV10's value. RPBE, without dispersion, has the opposite sign to r²SCAN+rVV10."}, {"quantity": "reaction energy", "definition": "The energy of the products apart less that of the reactants apart. It's negative where the step releases energy. The surface after was relaxed from this path's end, and may not be in its lowest form.", "eV": {"r²SCAN+rVV10": -1.66, "HSE06-D3(BJ)": -1.77, "rev-vdW-DF2": -1.43, "RPBE": -0.36}, "agreement": "The slab's 3 methods with dispersion agree on the sign, and span 0.34 eV, or 20% of r²SCAN+rVV10's value. RPBE, without dispersion, has the same sign as r²SCAN+rVV10."}, {"quantity": "reaction energy to the lowest product found", "definition": "The same equation's energy, to the lowest product of a separate search over sites and conformers, which a learned potential proposed and DFT relaxed. No path to that product was calculated. This case's series take this value. Its route or site, before it relaxed: with the Ta set on three O of the face's, in a search over the places beside its anchor. In it O82 is bonded to Ga84, Ta106 and In63; Ta106 is bonded to N111, N153, O82, O69 and N123.", "eV": {"r²SCAN+rVV10": -2.63, "HSE06-D3(BJ)": -2.6, "rev-vdW-DF2": -2.29, "RPBE": -0.52}, "agreement": "The slab's 3 methods with dispersion agree on the sign, and span 0.34 eV, or 13% of r²SCAN+rVV10's value. RPBE, without dispersion, has the same sign as r²SCAN+rVV10."}, {"quantity": "reaction energy before anything leaves", "definition": "The energy of the path's end less that of the reactants apart.", "eV": {"r²SCAN+rVV10": -1.61, "HSE06-D3(BJ)": -1.58, "rev-vdW-DF2": -1.37, "RPBE": 1.55}, "agreement": "The slab's 3 methods with dispersion agree on the sign, and span 0.24 eV, or 15% of r²SCAN+rVV10's value. RPBE, without dispersion, has the opposite sign to r²SCAN+rVV10."}, {"quantity": "desorption energy of what leaves", "definition": "The energy of the products apart less that of the path's end. It includes the surface's relaxation afterwards, and no barrier to it was searched for.", "eV": {"r²SCAN+rVV10": -0.05, "HSE06-D3(BJ)": -0.19, "rev-vdW-DF2": -0.07, "RPBE": -1.91}, "agreement": "The slab's 3 methods with dispersion agree on the sign, and span 0.14 eV. RPBE, without dispersion, has the same sign as r²SCAN+rVV10."}], "rate_constants": {"about": "log₁₀ of rates in s⁻¹ over one saddle at one site, by harmonic transition-state theory. Each takes its method's energies, and r²SCAN+rVV10's quantum vibrations of the atoms that the zero-point terms cover, with those under 50 cm⁻¹ raised to that. The spread is that of the methods with dispersion. It isn't the whole error, since tunnelling, other paths, anharmonic motion and the other atoms' entropy are left out. None is given where a barrier is too low for the theory, or from a molecule that the method binds by under 3kT. They haven't been checked against measurements, and aren't rates of growth or etching.", "tables": [{"of": "From the adsorbed complex over the saddle. The molecule can desorb instead, so this doesn't rank gases by how readily they react.", "rates": [{"celsius": 100, "log10_per_second": {"r²SCAN+rVV10": 10.4, "HSE06-D3(BJ)": 8.5, "rev-vdW-DF2": 9.6, "RPBE": null}, "spread_in_decades": 1.9}, {"celsius": 200, "log10_per_second": {"r²SCAN+rVV10": 10.7, "HSE06-D3(BJ)": 9.2, "rev-vdW-DF2": 10.1, "RPBE": null}, "spread_in_decades": 1.5}, {"celsius": 300, "log10_per_second": {"r²SCAN+rVV10": 10.8, "HSE06-D3(BJ)": 9.6, "rev-vdW-DF2": 10.3, "RPBE": null}, "spread_in_decades": 1.2}, {"celsius": 400, "log10_per_second": {"r²SCAN+rVV10": 11.0, "HSE06-D3(BJ)": 9.9, "rev-vdW-DF2": 10.5, "RPBE": null}, "spread_in_decades": 1.1}]}]}, "states": {"about": "All of these are r²SCAN+rVV10's, unless a key names another method. An atom's number is its place in the cell, and a bonded neighbour is any atom within about 1.3 times the sum of the covalent radii, which at a saddle can be a mere contact. Energies count from the surface before the step, with any arriving gas far away. An imaginary wavenumber is from DFT's curvature along a direction that the optimiser's model gave, so its size is a lower limit. Stiff vibrations are the harmonic ones above 1300 cm⁻¹, of the atoms around the reacting bonds alone. A slab's gap and edges are those of the whole thin slab at its k-points, surface states and underside included, so they aren't the material's own. Where a molecule has no bound empty level, its LUMO is a state of its box. The dipole is the whole cell's, and is positive where its positive end is on top.", "in_order": [{"state": "the surface before the step", "is": "a minimum", "lengths_Å": {"O61–H99": 0.96, "H98–O61": 3.76, "O97–H98": 0.96}, "stiff_vibrations_per_cm": [3794, 3845], "bonded_neighbours_Å": {"O61": "H99 0.96, Zn60 1.98, Zn75 1.98", "O97": "H98 0.96, Ga83 1.82", "H98": "O97 0.96", "H99": "O61 0.96"}, "bader_charges_e": {"O61": -1.25, "O97": -1.25, "H98": 0.57, "H99": 0.59}, "gap_eV": {"r²SCAN+rVV10": 1.91, "HSE06-D3(BJ)": 3.06}, "band_edges_from_the_vacuum_eV": {"r²SCAN+rVV10": {"highest_filled": -5.87, "lowest_empty": -3.96}, "HSE06-D3(BJ)": {"highest_filled": -6.7, "lowest_empty": -3.64}}, "dipole_e_Å": -0.32}, {"state": "the arriving gas", "is": "a molecule of TaC₁₆H₃₉N₄", "lengths_Å": {"Ta106–N123": 1.98}, "bonded_neighbours_Å": {"Ta106": "N111 1.78, N123 1.98, N138 2.00, N153 2.02", "N123": "C122 1.46, C124 1.46, Ta106 1.98"}, "bader_charges_e": {"Ta106": 2.5, "N123": -1.24}, "homo_lumo_gap_eV": {"r²SCAN+rVV10": 4.31, "HSE06-D3(BJ)": 4.84}}, {"state": "the adsorbed complex", "is": "a minimum off the path, the lowest that was found with the gas whole, which may lie at another site", "energy_eV": -1.6, "lengths_Å": {"Ta106–N123": 2.05, "N123–H105": 1.78, "Ta106–H96": 2.91}, "bonded_neighbours_Å": {"H96": "O82 0.97", "H105": "O76 1.00", "Ta106": "N111 1.79, N138 1.97, N153 1.99, N123 2.05", "N123": "C122 1.47, C124 1.48, Ta106 2.05"}, "bader_charges_e": {"H96": 0.62, "H105": 0.62, "Ta106": 2.5, "N123": -1.24, "sum over the atoms from the gas": 0.09}, "gap_eV": {"r²SCAN+rVV10": 1.33, "HSE06-D3(BJ)": 2.2}, "dipole_e_Å": 0.01}, {"state": "the path's start", "is": "a minimum", "energy_eV": -1.44, "lengths_Å": {"H99–N123": 1.74, "Ta106–O97": 2.3, "O61–H99": 1.0, "H98–O61": 2.41, "Ta106–N123": 2.2, "O97–H98": 0.98}}, {"state": "the saddle", "is": "a saddle", "energy_eV": -1.43, "lengths_Å": {"H99–N123": 1.43, "Ta106–O97": 2.27, "O61–H99": 1.11, "H98–O61": 2.09, "Ta106–N123": 2.22, "O97–H98": 0.97}, "angles_deg": {"O61–H99–N123": 177, "Ta106–N123–H99": 112, "N123–Ta106–O97": 73, "H98–O97–Ta106": 101}, "imaginary_wavenumber_per_cm": 135, "bonded_neighbours_Å": {"O61": "H99 1.11, Zn75 1.93, Zn60 1.93", "O97": "H98 0.97, Ga83 1.88, Ta106 2.27", "H98": "O97 0.97", "H99": "O61 1.11", "Ta106": "N111 1.78, N138 1.98, N153 2.07, N123 2.22, O97 2.27", "N123": "C122 1.47, C124 1.48, Ta106 2.22"}, "bader_charges_e": {"O61": -1.29, "O97": -1.28, "H98": 0.59, "H99": 0.58, "Ta106": 2.57, "N123": -1.2}, "gap_eV": {"r²SCAN+rVV10": 0.54, "HSE06-D3(BJ)": 1.32}, "dipole_e_Å": -0.28}, {"state": "the path's end", "is": "a minimum", "energy_eV": -1.61, "lengths_Å": {"H99–N123": 1.06, "Ta106–O97": 2.18, "O61–H99": 1.6, "H98–O61": 1.63, "Ta106–N123": 2.33, "O97–H98": 1.03}, "bonded_neighbours_Å": {"O61": "Zn75 1.90, Zn60 1.90", "O97": "H98 1.03, Ga83 1.89, Ta106 2.18", "H98": "O97 1.03", "H99": "N123 1.06", "Ta106": "N111 1.78, N138 1.99, N153 2.05, N123 2.33, O97 2.18", "N123": "H99 1.06, C122 1.48, C124 1.49, Ta106 2.33"}, "bader_charges_e": {"O61": -1.28, "O97": -1.32, "H98": 0.62, "H99": 0.49, "Ta106": 2.57, "N123": -1.17}, "gap_eV": {"r²SCAN+rVV10": 0.83, "HSE06-D3(BJ)": 1.68}, "dipole_e_Å": -0.12}, {"state": "the surface after the step", "is": "a minimum", "lengths_Å": {"Ta106–O97": 1.9, "H98–O61": 0.96, "O97–H98": 2.61}, "stiff_vibrations_per_cm": [3799], "bonded_neighbours_Å": {"O61": "H98 0.96, Zn60 1.97, Zn75 1.97", "O97": "Ga83 1.81, Ta106 1.90", "H98": "O61 0.96", "Ta106": "N111 1.82, N138 1.97, N153 1.99, O97 1.90"}, "bader_charges_e": {"O61": -1.25, "O97": -1.28, "H98": 0.59, "Ta106": 2.58}, "gap_eV": {"r²SCAN+rVV10": 1.01, "HSE06-D3(BJ)": 1.89}, "band_edges_from_the_vacuum_eV": {"r²SCAN+rVV10": {"highest_filled": -4.85, "lowest_empty": -3.84}, "HSE06-D3(BJ)": {"highest_filled": -5.43, "lowest_empty": -3.54}}, "dipole_e_Å": -0.25}, {"state": "the leaving gas", "is": "a molecule of C₄H₁₁N", "lengths_Å": {"H99–N123": 1.02}, "bonded_neighbours_Å": {"H99": "N123 1.02", "N123": "H99 1.02, C124 1.45, C122 1.46"}, "bader_charges_e": {"H99": 0.33, "N123": -1.04}, "homo_lumo_gap_eV": {"r²SCAN+rVV10": 5.15, "HSE06-D3(BJ)": 5.58}}]}, "structures": {"about": "Positions in Å of the reacting groups and the atoms that hold them, with the vacuum along +z. The slab is periodic in its plane, so two bonded atoms may be printed a cell apart. The minima and saddles are r²SCAN+rVV10's.", "the path's start": "Zn60 4.11 8.62 14.14; O61 2.87 8.67 15.66; Zn75 1.88 10.28 15.19; Ga83 6.99 9.25 15.68; O97 5.74 9.70 16.98; H98 4.93 9.19 16.80; H99 3.24 8.59 16.59; Ta106 5.03 9.91 19.16; C107 7.41 9.55 22.17; C108 7.32 8.62 20.95; C109 8.63 8.72 20.16; C110 7.11 7.17 21.43; N111 6.23 9.01 20.12; H112 7.50 10.59 21.84; H113 8.28 9.30 22.79; H114 6.52 9.46 22.79; H115 8.56 8.15 19.23; H116 9.48 8.33 20.73; H117 8.83 9.77 19.93; H118 7.12 6.48 20.59; H119 6.15 7.08 21.94; H120 7.90 6.87 22.12; C121 4.31 6.07 16.99; C122 4.75 7.09 18.03; N123 3.91 8.29 18.17; C124 2.54 7.94 18.59; C125 2.43 7.13 19.88; H126 4.30 6.48 15.98; H127 3.31 5.67 17.20; H128 5.05 5.25 17.00; H129 5.76 7.42 17.77; H130 4.85 6.57 19.01; H131 2.03 7.39 17.80; H132 2.00 8.88 18.70; H133 2.78 6.10 19.73; H134 1.39 7.08 20.19; H135 3.02 7.57 20.68; C136 1.19 10.81 20.53; C137 2.61 11.22 20.17; N138 3.67 10.28 20.54; C139 3.61 9.82 21.93; C140 3.84 10.93 22.96; H141 0.48 11.51 20.09; H142 1.02 10.82 21.61; H143 0.94 9.81 20.16; H144 2.81 12.20 20.63; H145 2.66 11.38 19.09; H146 2.64 9.35 22.13; H147 4.37 9.05 22.05; H148 3.10 11.73 22.87; H149 3.75 10.51 23.97; H150 4.83 11.36 22.85; C151 4.97 14.15 19.76; C152 5.55 12.77 20.08; N153 5.63 11.87 18.93; C154 6.49 12.44 17.90; C155 7.93 12.70 18.36; H156 4.81 14.71 20.68; H157 4.01 14.05 19.25; H158 5.64 14.74 19.13; H159 4.94 12.30 20.85; H160 6.54 12.91 20.54; H161 6.49 11.78 17.04; H162 6.08 13.39 17.54; H163 8.32 11.82 18.89; H164 8.58 12.90 17.50; H165 8.01 13.56 19.02", "the saddle": "Zn60 4.10 8.60 14.16; O61 3.02 8.79 15.75; Zn75 1.91 10.27 15.23; Ga83 6.96 9.26 15.67; O97 5.63 9.78 16.89; H98 4.78 9.67 16.43; H99 3.36 8.59 16.78; Ta106 4.95 9.89 19.05; C107 7.30 9.51 22.06; C108 7.24 8.58 20.84; C109 8.56 8.68 20.08; C110 7.02 7.13 21.32; N111 6.16 8.97 19.99; H112 7.38 10.55 21.73; H113 8.17 9.28 22.69; H114 6.40 9.41 22.67; H115 8.51 8.13 19.14; H116 9.40 8.29 20.66; H117 8.77 9.74 19.87; H118 7.06 6.44 20.48; H119 6.05 7.04 21.80; H120 7.80 6.84 22.03; C121 4.23 6.04 16.91; C122 4.69 7.09 17.91; N123 3.80 8.25 18.10; C124 2.47 7.84 18.61; C125 2.48 7.00 19.87; H126 4.15 6.44 15.90; H127 3.26 5.61 17.18; H128 5.00 5.26 16.89; H129 5.66 7.47 17.59; H130 4.86 6.60 18.88; H131 1.93 7.29 17.83; H132 1.91 8.76 18.76; H133 2.83 5.98 19.68; H134 1.46 6.91 20.26; H135 3.11 7.44 20.64; C136 1.13 10.80 20.50; C137 2.56 11.21 20.15; N138 3.61 10.24 20.47; C139 3.56 9.74 21.84; C140 3.78 10.81 22.91; H141 0.44 11.55 20.11; H142 0.98 10.75 21.58; H143 0.86 9.84 20.07; H144 2.77 12.17 20.65; H145 2.61 11.42 19.07; H146 2.59 9.25 22.02; H147 4.32 8.97 21.93; H148 3.02 11.60 22.86; H149 3.72 10.36 23.90; H150 4.76 11.27 22.80; C151 4.85 14.12 19.75; C152 5.46 12.75 20.06; N153 5.57 11.86 18.90; C154 6.46 12.45 17.90; C155 7.89 12.68 18.39; H156 4.67 14.67 20.68; H157 3.89 14.00 19.24; H158 5.50 14.73 19.12; H159 4.86 12.26 20.82; H160 6.45 12.91 20.52; H161 6.48 11.81 17.02; H162 6.07 13.42 17.56; H163 8.26 11.79 18.91; H164 8.56 12.89 17.55; H165 7.96 13.53 19.08", "the path's end": "Zn60 4.07 8.59 14.18; O61 3.19 8.91 15.84; Zn75 1.99 10.27 15.28; Ga83 6.88 9.23 15.71; O97 5.49 9.67 16.91; H98 4.59 9.49 16.44; H99 3.49 8.37 17.31; Ta106 5.04 9.87 19.04; C107 7.27 9.56 22.09; C108 7.28 8.60 20.90; C109 8.62 8.74 20.16; C110 7.12 7.16 21.41; N111 6.20 8.92 20.01; H112 7.33 10.59 21.74; H113 8.12 9.37 22.76; H114 6.35 9.45 22.67; H115 8.62 8.15 19.24; H116 9.46 8.43 20.78; H117 8.77 9.79 19.91; H118 7.20 6.44 20.59; H119 6.15 7.03 21.88; H120 7.90 6.91 22.14; C121 4.26 5.88 17.07; C122 4.75 6.94 18.03; N123 3.81 8.04 18.27; C124 2.55 7.59 18.92; C125 2.75 6.71 20.14; H126 4.07 6.29 16.07; H127 3.33 5.41 17.42; H128 5.05 5.13 16.97; H129 5.66 7.38 17.63; H130 5.01 6.49 18.99; H131 1.93 7.06 18.19; H132 2.00 8.49 19.19; H133 3.10 5.71 19.87; H134 1.81 6.60 20.67; H135 3.48 7.15 20.83; C136 1.21 10.95 20.29; C137 2.68 11.31 20.07; N138 3.66 10.26 20.41; C139 3.50 9.71 21.75; C140 3.61 10.73 22.87; H141 0.59 11.80 19.99; H142 0.98 10.73 21.33; H143 0.90 10.10 19.67; H144 2.90 12.21 20.66; H145 2.81 11.58 19.02; H146 2.53 9.20 21.83; H147 4.27 8.95 21.88; H148 2.84 11.50 22.81; H149 3.50 10.23 23.84; H150 4.58 11.22 22.86; C151 5.10 14.06 19.82; C152 5.66 12.67 20.13; N153 5.74 11.79 18.96; C154 6.60 12.37 17.93; C155 8.00 12.73 18.42; H156 4.95 14.62 20.75; H157 4.14 13.98 19.31; H158 5.78 14.65 19.19; H159 5.04 12.20 20.88; H160 6.66 12.80 20.59; H161 6.66 11.68 17.09; H162 6.14 13.28 17.52; H163 8.44 11.92 19.00; H164 8.66 12.92 17.57; H165 8.01 13.64 19.03"}, "notes_on_the_results": {"doubts": ["What leaves is still bonded at the path's end (Ta106–N123), yet its leaving costs little or nothing. The surface's rearrangement afterwards probably hides that cost, so the desorption energy and the largest rise may be far too low.", "In the saddle the molecule comes within 2.6 Å of its periodic image, so the values are those of a crowded layer."]}, "run_times": ["search for the step's paths with the learned potential PET-MAD and D3(BJ) (165 atoms): 9,634 s on 16 vCPUs (AMD EPYC).", "first guesses at the step's saddles with the learned potential PET-MAD and D3(BJ) (165 atoms): 1,405 s on 16 vCPUs (AMD EPYC).", "searches for saddles and their ends with a learned potential, and not DFT, 3 runs (165 atoms): 42 to 453 s each on one shared H100.", "turning groups about their bonds, with no energies: 5 s on 4 vCPUs (Intel Xeon).", "relaxations with a learned potential, and not DFT, 2 runs (149 to 165 atoms): 31 to 67 s each on one shared H100.", "checks of the proposed structures with the learned potential PET-MAD and D3(BJ), 2 runs (165 atoms): 130 to 544 s each on 8 vCPUs (AMD EPYC, Intel Xeon).", "r²SCAN+rVV10 relaxation in our DFT code, with the learned potential PET-MAD choosing the steps, 12 runs (105 to 165 atoms): 73 to 385 s each on 16 vCPUs (AMD EPYC, Intel Xeon).", "r²SCAN+rVV10 single point in our DFT code, with a search for lower electronic states, 15 runs (105 to 165 atoms): 79 to 510 s each on 16 vCPUs (AMD EPYC, AMD EPYC 9R45, Intel Xeon, Intel Xeon 6975P-C).", "r²SCAN+rVV10 relaxation of a molecule in our DFT code, with the learned potential PET-MAD choosing the steps (60 atoms): 102 s on 16 vCPUs (AMD EPYC).", "r²SCAN+rVV10 single point of a molecule in our DFT code, with a search for lower electronic states (60 atoms): 69 s on 16 vCPUs (AMD EPYC).", "r²SCAN+rVV10 search for saddles and their ends in our DFT code, with the learned potential PET-MAD choosing the steps (165 atoms): 2,049 s on 16 vCPUs (AMD EPYC).", "search for the lowest product with the learned potential PET-MAD and D3(BJ) (165 atoms): 1,324 s on 16 vCPUs (AMD EPYC).", "relaxations with the learned potential PET-MAD and D3(BJ) (149 atoms): 232 s on 16 vCPUs (Intel Xeon).", "r²SCAN+rVV10 relaxation of a molecule in our DFT code, with the learned potential PET-MAD choosing the steps, 2 runs (16 atoms): 29 to 37 s each on 8 vCPUs (AMD EPYC).", "r²SCAN+rVV10 single point of a molecule in our DFT code, with a search for lower electronic states, 2 runs (16 atoms): 42 to 83 s each on 8 vCPUs (AMD EPYC, Intel Xeon).", "rev-vdW-DF2 single point in our DFT code, with a search for lower electronic states, 2 runs (105 to 149 atoms): 66 to 86 s each on 16 vCPUs (AMD EPYC, Intel Xeon).", "RPBE single point in our DFT code, with a search for lower electronic states, 2 runs (105 to 149 atoms): 63 to 106 s each on 16 vCPUs (Intel Xeon).", "HSE06-D3(BJ) single point in our DFT code, with a search for lower electronic states (149 atoms): 26 s on one H100.", "ωB97M-V single point in our DFT code, with a search for lower electronic states (149 atoms): 34 s on one H100.", "rev-vdW-DF2 single point of a molecule in our DFT code, with a search for lower electronic states (60 atoms): 58 s on 16 vCPUs (AMD EPYC).", "RPBE single point of a molecule in our DFT code, with a search for lower electronic states (60 atoms): 29 s on 16 vCPUs (AMD EPYC).", "HSE06-D3(BJ) single point of a molecule in our DFT code, with a search for lower electronic states (60 atoms): 14 s on one H200.", "rev-vdW-DF2 single point of a molecule in our DFT code, with a search for lower electronic states (16 atoms): 25 s on 8 vCPUs (AMD EPYC).", "RPBE single point of a molecule in our DFT code, with a search for lower electronic states (16 atoms): 19 s on 8 vCPUs (AMD EPYC).", "HSE06-D3(BJ) single point of a molecule in our DFT code, with a search for lower electronic states (16 atoms): 35 s on 8 vCPUs (AMD EPYC).", "HSE06-D3(BJ) single point in our DFT code, with a search for lower electronic states (105 atoms): 15 s on one H200.", "rev-vdW-DF2 single points on 4 structures in our DFT code, with a search for lower electronic states (165 atoms): 310 s on 16 vCPUs (Intel Xeon).", "RPBE single points on 4 structures in our DFT code, with a search for lower electronic states (165 atoms): 171 s on 16 vCPUs (AMD EPYC).", "HSE06-D3(BJ) single points on 4 structures in our DFT code, with a search for lower electronic states (165 atoms): 7,077 s on 16 vCPUs (Intel Xeon).", "r²SCAN+rVV10 force constants by finite differences in our DFT code, 6 runs (60 to 165 atoms): 590 to 2,270 s each on 16 vCPUs (AMD EPYC, Intel Xeon).", "r²SCAN+rVV10 force constants by finite differences in our DFT code (16 atoms): 297 s on 8 vCPUs (AMD EPYC)."]}